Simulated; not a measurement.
{"formula": "RbV4Cl11", "space_group": "Pmma", "property": "relaxed structure and formation energy", "method": {"name": "r²SCAN+U+rVV10 (U = 1 eV on V)", "program": "dft", "known_error": "On oxides and halides with a U in our tests, it missed measured formation enthalpies by 0.03 eV per atom and volumes by 2% on average. Its competing phases and elements may have used any of our builds. Put on one zero, their energies agreed within 0.13 meV per atom in nine of ten, but about one magnetic run in fifty ended in another state."}, "notes": ["A learned potential took the relaxation's first steps, and DFT finished it. No distortion of lower symmetry was looked for, except any that an order of spins or orbitals brings, so the crystal may be unstable against one.", "The hull is built from a list of measured and predicted phases of these elements, in the same method. Most of those were relaxed by a learned potential and then loosely by DFT, which in a few left the potential's cell as it was.", "The energies of the metals with a U, and of O₂, F₂ and Cl₂, each have a shift that is fitted to measured formation enthalpies.", "A label such as V1 counts that element's sites, in the structure's order.", "The formation energy is relative to bcc Rb, V's fitted energy and Cl₂'s fitted energy.", "Our list of phases has no other structure of this formula, so none was compared.", "r²SCAN+U+rVV10 can choose the wrong magnetic order, or give one to a crystal that really has none."], "caution": "Some of these results are doubtful; see the notes after them.", "values": {"formation_energy_eV_per_atom": -1.666, "energy_above_hull_meV_per_atom": 0, "band_gap_eV": 0.0, "states_at_fermi_level_per_eV_per_atom": 0.17, "unenhanced_sommerfeld_coefficient_mJ_per_K2_per_mol_of_atoms": 0.4, "density_g_per_cm3": 3.01, "volume_Å3_per_atom": 23.43, "magnetic_order": "ferromagnetic", "kind_of_order_is_decided_in_this_method": false, "net_moment_μB_per_formula_unit": 10.0, "dimensions_of_bonding": 3, "is_polar": false, "nearest_neighbours_Å": {"V–Cl": 2.4, "Rb–Cl": 3.53}, "neighbours": {"Rb": "12 Cl at 3.53 to 3.63 Å [RbCl₁₂ anticuboctahedron]", "V1": "6 Cl (2 at 2.40, 2 at 2.42 and 2 at 2.50 Å) [VCl₆ octahedron, angles 85 to 94°]", "V2": "6 Cl (3 at 2.41, 2 at 2.42 and 1 at 2.47 Å) and 1 V at 2.87 Å [VCl₆ octahedron]", "Cl1 and Cl4": "2 V at 2.41 to 2.42 Å (73° apart) and 2 Rb at 3.53 to 3.61 Å", "Cl2 and Cl5": "2 V at 2.40 to 2.42 Å (92 to 95° apart) and 1 Rb at 3.57 to 3.63 Å", "Cl3": "3 V (1 at 2.47 and 2 at 2.50 Å)"}, "lowest_mixture_of_other_formulas": [{"formula": "VCl2", "space_group": "P-3m1", "share_of_atoms": 0.375, "formation_energy_eV_per_atom": -1.623, "structure_is_from": "the Materials Project"}, {"formula": "VCl3", "space_group": "P-1", "share_of_atoms": 0.333, "formation_energy_eV_per_atom": -1.498, "structure_is_from": "the Materials Project"}, {"formula": "Rb3V2Cl9", "space_group": "P6_3/mmc", "share_of_atoms": 0.292, "formation_energy_eV_per_atom": -1.888, "structure_is_by_analogy": true}], "energy_above_that_mixture_meV_per_atom": -7}, "structure": {"cell": {"a": 17.302, "b": 7.13, "c": 6.077}, "sites": [["Rb", "2e", 0.25, 0, 0.4974], ["V", "4g", 0, 0.2416, 0], ["V", "4j", 0.1669, 0.5, 0.1644], ["Cl", "2f", 0.25, 0.5, 0.4819], ["Cl", "4i", 0.0755, 0, 0.8302], ["Cl", "4j", 0.08, 0.5, 0.8417], ["Cl", "4k", 0.25, 0.2625, 1.0055], ["Cl", "8l", 0.0853, 0.2586, 0.3147]], "relaxed_in": "r²SCAN+U+rVV10 (U = 1 eV on V)", "before_relaxation": {"source": "a guess, made by putting other elements into another crystal's structure, and relaxing or resizing it with learned potentials", "space_group": "Pmma", "cell": {"a": 17.672, "b": 7.244, "c": 6.625}, "sites": [["Rb", "2e", 0.25, 0, 0.4785], ["V", "4g", 0, 0.2428, 0], ["V", "4j", 0.166, 0.5, 0.1459], ["Cl", "2f", 0.25, 0.5, 0.4354], ["Cl", "4i", 0.0713, 0, 0.8369], ["Cl", "4j", 0.0782, 0.5, 0.8528], ["Cl", "4k", 0.25, 0.2728, 0.9972], ["Cl", "8l", 0.087, 0.262, 0.2832]]}}, "notes_on_the_results": {"notes": ["The states at the Fermi level are averaged over about 0.1 eV. Its bands overlap so little that this average may be what gives it most of them, so they and the Sommerfeld coefficient are only rough.", "Through its 6 Cl, V1 shares edges with 4 V. Through its 6 Cl, V2 shares a face with 1 V, and edges with 2 V. That count leaves out Rb.", "The relaxed crystal is itself among the listed phases, one built by analogy with a form of RbNb₄Cl₁₁.", "The magnetic order is undecided, since the lowest states are too close to rank with confidence.", "Occupations of the d shells' natural orbitals, out of 1 for each spin, with U = 1 eV on V: V1, majority 0.99 × 2, 0.59, 0.24, 0.21 and minority 0.18, 0.17, 0.05 × 2, 0.04; V2, majority 0.99 × 2, 0.55, 0.25, 0.22 and minority 0.19, 0.18, 0.06, 0.05 × 2.", "The electrons with a U may settle in several states, and this is the lowest that a search found in this cell.", "Any gap is under 0.05 eV, as the valence and conduction bands touch or nearly do.", "The crystal comes out as a metal with its U, which suits insulators: a U favours moments, and an order of charges or orbitals that would open a gap can be missed."]}, "run_times": {"relaxation_and_ground_state": ["The learned potential PET-OMat, first guess at the structure, which DFT may not use (32 atoms): 10 s on 4 vCPUs (AMD EPYC).", "r²SCAN+U+rVV10 single point, 62 runs: from 9 s (32 atoms, 24 k-points, spin-polarised, light settings) to 8.6 min (128 atoms, 36 k-points, spin-polarised) on 16 vCPUs, summing to 59 min.", "r²SCAN+U+rVV10 single point, 2 runs (32 atoms, 8 k-points, spin-polarised, light settings): 61 to 73 s each on 4 vCPUs (Intel Xeon).", "r²SCAN+U+rVV10 search for the lowest filling of the orbitals, 2 runs (32 atoms, 4 k-points, spin-polarised, light settings): 90 s to 14 min each on 4 vCPUs (Intel Xeon).", "r²SCAN+U+rVV10 relaxation, 4 runs (spin-polarised): from 29 s (32 atoms, 60 k-points, 5 steps) to 4.7 min (64 atoms, 32 k-points, 10 steps) on 16 vCPUs, summing to 9.3 min.", "r²SCAN+U+rVV10 single point with band energies, 3 runs (32 atoms, 144 k-points, spin-polarised): from 73 s (bands at 84 k-points) to 2.0 min (bands at 23 k-points) on 16 vCPUs, summing to 4.9 min.", "Together these used 21 vCPU-hours."]}}